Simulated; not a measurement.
{"formula": "Rh2ZrIn", "space_group": "Fm-3m", "property": "relaxed structure and formation energy", "method": {"name": "r²SCAN", "program": "dft", "known_error": "On alloys and other crystals with few anions or none in our tests, it missed measured formation enthalpies by 0.05 eV per atom and volumes by 1.5% on average. Its competing phases and elements may have used any of our builds. Put on one zero, their energies agreed within 0.13 meV per atom in nine of ten, but about one magnetic run in fifty ended in another state."}, "notes": ["A learned potential took the relaxation's first steps, and DFT finished it. No distortion of lower symmetry was looked for, except any that an order of spins or orbitals brings, so the crystal may be unstable against one.", "The hull is built from a list of measured and predicted phases of these elements, in the same method. Most of those were relaxed by a learned potential and then loosely by DFT, which in a few left the potential's cell as it was.", "In our tests the cohesive energies of 22 transition metals missed by 0.4 eV per atom on average, and a compound carries its elements' errors in proportion.", "The states at the Fermi level are averaged over about 0.1 eV.", "The formation energy is relative to fcc Rh, ω-Zr (lower in r²SCAN than its usual form) and tetragonal In.", "The relaxed crystal is itself among the listed phases, one from the Materials Project."], "caution": "Some of these results are doubtful; see the notes after them.", "values": {"formation_energy_eV_per_atom": -0.826, "energy_above_hull_meV_per_atom": 25, "cohesive_energy_eV_per_atom": 5.57, "band_gap_eV": 0.0, "states_at_fermi_level_per_eV_per_atom": 0.72, "unenhanced_sommerfeld_coefficient_mJ_per_K2_per_mol_of_atoms": 1.7, "density_g_per_cm3": 10.1, "volume_Å3_per_atom": 16.93, "magnetic_order": "ferromagnetic", "kind_of_order_is_decided_in_this_method": false, "net_moment_μB_per_formula_unit": 0.42, "dimensions_of_bonding": 3, "is_polar": false, "nearest_neighbours_Å": {"Rh–In": 2.8, "Rh–Zr": 2.8}, "neighbours": {"Rh": "4 In at 2.80 Å, 4 Zr at 2.80 Å and 6 Rh at 3.24 Å", "Zr": "8 Rh at 2.80 Å and 6 In at 3.24 Å", "In": "8 Rh at 2.80 Å and 6 Zr at 3.24 Å"}, "lowest_mixture_of_other_formulas": [{"formula": "Zr2Rh5In", "space_group": "Pbam", "share_of_atoms": 0.444, "formation_energy_eV_per_atom": -0.825, "structure_is_from": "Alexandria"}, {"formula": "ZrRhIn", "space_group": "P-62m", "share_of_atoms": 0.333, "formation_energy_eV_per_atom": -0.719, "structure_is_by_analogy": true}, {"formula": "ZrRh4In3", "space_group": "I4/mmm", "share_of_atoms": 0.222, "formation_energy_eV_per_atom": -0.675, "structure_is_from": "Alexandria"}], "energy_above_that_mixture_meV_per_atom": -69}, "structure": {"cell": {"a": 6.471}, "sites": [["Rh", "8c", 0.25, 0.25, 0.25], ["Zr", "4a", 0, 0, 0], ["In", "4b", 0.5, 0.5, 0.5]], "relaxed_in": "r²SCAN", "before_relaxation": {"source": "a calculated one from the Open Quantum Materials Database", "space_group": "Fm-3m", "cell": {"a": 6.515}, "sites": [["Rh", "8c", 0.25, 0.25, 0.25], ["Zr", "4a", 0, 0, 0], ["In", "4b", 0.5, 0.5, 0.5]]}}, "notes_on_the_results": {"notes": ["The crystal lies 25 meV per atom above another structure of this formula, one from OQMD in space group I4/mmm. That structure has a formation energy of −0.850 eV per atom and 16.9 Å³ per atom, and is listed with 4 atoms in its primitive cell. On its own mesh of k-points, that structure's gap is zero in r²SCAN.", "The magnetic order is undecided, since the lowest states are too close to rank with confidence. DFT often gives a metal weak moments that the real one lacks, so this one's may not be real."]}, "run_times": {"relaxation_and_ground_state": ["The learned potential PET-MAD, first guess at the structure, which DFT may not use (4 atoms): 12 s on 4 vCPUs (AMD EPYC).", "r²SCAN single point, 19 runs: from 4 s (4 atoms, 5×5×5 k-mesh, spin-polarised) to 17 s (8 atoms, 432 k-points, spin-polarised, light settings) on 4 vCPUs (AMD EPYC), summing to 2.6 min.", "r²SCAN relaxation, 3 runs (4 atoms): from 6 s (8×8×8 k-mesh, 3 steps) to 7 s (15×15×15 k-mesh, 4 steps) on 4 vCPUs (AMD EPYC), summing to 20 s.", "r²SCAN relaxation, 2 runs (4 atoms, 15×15×15 k-mesh, spin-polarised): 8 s (2 steps) and 10 s (4 steps) on 16 vCPUs (AMD EPYC).", "r²SCAN single point with band energies (4 atoms, 15×15×15 k-mesh, bands at 108 k-points, spin-polarised): 18 s on 4 vCPUs (AMD EPYC).", "Together these used 19 vCPU-minutes."]}}